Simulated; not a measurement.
{"formula": "Cs6Br5", "space_group": "C2/m", "property": "band gap", "method": {"name": "HSE06, without phonons or spin–orbit coupling", "program": "dft", "known_error": "We have no test on such magnets, and in our tests on 44 magnetic insulators of 3d metals HSE06 missed the measured gap by 0.7 eV on average."}, "notes": ["Whether the gap is direct is judged in the zone of the magnetic cell, which is twice as large as the crystal's primitive cell and folds its bands.", "The remaining notes are on the crystal's structure and ground state.", "r²SCAN+rVV10 can choose the wrong magnetic order, or give one to a crystal that really has none."], "values": {"band_gap_eV": 0.61, "gap_type": "indirect", "least_direct_gap_eV": 0.8}, "structure": {"cell": {"a": 8.867, "b": 15.355, "c": 8.867, "beta": 109.5}, "sites": [["Cs", "4i", 0.25, 0, 0.7508], ["Cs", "8j", 0.2502, 0.1666, 0.2503], ["Br", "2a", 0, 0, 0], ["Br", "4g", 0, 0.3325, 0], ["Br", "4h", 0, 0.1665, 0.5]], "relaxed_in": "r²SCAN+rVV10", "starting_structure": "a calculated one from the Alexandria database"}, "ground_state": {"method": "r²SCAN+rVV10", "program": "dft", "energy_above_hull_meV_per_atom": 54, "band_gap_eV": 0.6, "magnetic_order": "antiferromagnetic"}, "notes_on_the_results": {"notes": ["The remaining notes are on the crystal's structure and ground state.", "Each spin is spread over several atoms or lies between them. The spin density's absolute value adds up to 0.94 μB per formula unit, and the moments within atomic spheres, without their signs, to 0.11. The state that counts as parallel spins has a net moment of 1.00 μB per formula unit."]}, "run_times": {"this_property": ["HSE06 single point with band energies (22 atoms, 4 k-points, bands at 4 k-points, spin-polarised): 99 s on 32 vCPUs (Intel Xeon)."]}}